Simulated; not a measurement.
{"formula": "Nb5Si3", "space_group": "I4/mcm", "property": "relaxed structure and ground state", "method": {"name": "PBE", "program": "VASP 6.6.1", "in_general": "The crystal is relaxed with density functional theory in VASP, a plane-wave PAW code, using PBE, a GGA functional, with spin. DFT starts from a learned potential's guess (PET-MAD or PET-OMat) where that lies near the starting structure, and from the starting structure too where the guess goes far. A few collinear magnetic orders are tried wherever a moment survives, and the relaxation keeps the starting symmetry unless such an order lowers it. All this is at 0 K, for perfectly ordered crystals, without zero-point energy, spin–orbit coupling, a Hubbard U or long-range dispersion forces. VASP gives the energies, forces and stresses, and our own optimiser moves the atoms and the cell, with the stress corrected for the finite cutoff."}, "structure": {"cell": {"a": 6.601, "c": 11.922}, "sites": [["Nb", "4c", 0, 0, 0], ["Nb", "16l", 0.1661, 0.6661, 0.1491], ["Si", "4a", 0, 0, 0.25], ["Si", "8h", 0.3708, 0.8708, 0]], "relaxed_in": "PBE", "starting_structure": "a measured one from the Crystallography Open Database", "before_relaxation": {"space_group": "I4/mcm", "cell": {"a": 6.57, "c": 11.884}, "sites": [["Nb", "4c", 0, 0, 0], ["Nb", "16l", 0.166, 0.666, 0.15], ["Si", "4a", 0, 0, 0.25], ["Si", "8h", 0.375, 0.875, 0]]}}, "values": {"volume_Å3_per_atom": 16.24, "density_g_per_cm3": 7.02, "formation_energy_eV_per_atom": -0.689, "band_gap_eV": 0.0, "magnetic_order": "none"}, "measured": ["Measured at an unlisted temperature: a = 6.570 Å and c = 11.884 Å (Monatshefte für Chemie 86, 859, 1955; COD 1528784). The relaxed volume is 1.3% larger. In the measured cell, the relaxed fractional coordinates put every atom within 0.04 Å of its measured place. One Si atom's nearest Si in the measured crystal lies at 2.32 Å, and in the relaxed one those two lie 2.41 Å apart. Either the calculation or the measurement may be at fault, since published coordinates are often much less sure than the cell."], "notes_on_the_results": {"notes": ["Relaxed Nb₅Si₃: space group I4/mcm, 16 atoms in the primitive cell, 16.24 Å³ per atom, 7.02 g/cm³", "Neighbours: Nb1 has 6 Si (4 at 2.59 and 2 at 2.98 Å) and 8 Nb at 3.04 Å. Nb2 has 5 Si (1 at 2.61, 2 at 2.65 and 2 at 2.74 Å) and 11 Nb at 2.87 to 3.56 Å. Si1 has 10 Nb (8 at 2.74 and 2 at 2.98 Å). Si2 has 1 Si at 2.41 Å and 8 Nb (2 at 2.59, 2 at 2.61 and 4 at 2.65 Å).", "Formation energy: −0.689 eV per atom, from bcc Nb (space group Im-3m) and Si (space group Fd-3m).", "Magnetism: no moments. No lower state came from starting with parallel spins.", "Band gap (PBE): none, so it is a metal. The density of states at the Fermi level, averaged over about 0.1 eV, is 0.40 per eV per atom."]}, "run_times": {"this_calculation": ["VASP, PBE single point, 4 runs (16 atoms): from 59 s (16 k-points, spin-polarised, light settings) to 1.9 min (5×5×5 k-mesh, spin-polarised, light settings) on 32 vCPUs, summing to 5.2 min.", "The learned potential PET-OMat, finite-difference Hessian to precondition DFT's relaxation, 2 runs (16 atoms): 12 to 13 s each on 4 vCPUs.", "VASP, PBE relaxation, 2 runs (16 atoms, 2 steps): 1.8 min (75 k-points) and 2.2 min (200 k-points) on 32 vCPUs (Intel Xeon).", "VASP, PBE single point with band energies (16 atoms, 200 k-points, bands at 61 k-points): 4.6 min on 32 vCPUs (Intel Xeon).", "Together these used 7.5 vCPU-hours."]}}